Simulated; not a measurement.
{"film": "amorphous In–Ga–Zn oxide (In:Ga:Zn = 2:3:1)", "defect": "an oxygen vacancy", "method": "Plane-wave PAW DFT in our DFT code, at the one k-point (¼, ¼, ¼) and at the film's own fixed lattice. r²SCAN found the structures, with the middle of a smooth cutoff at 330 eV in the searches and then at 540 eV. HSE06, DD-PBE0 and HISS are single points at those structures, at 510 eV. DD-PBE0 has 1/ε∞ = 0.282 of exact exchange, by the film's calculated ε∞, and HISS is a double range-separated hybrid. An even number of electrons was relaxed without spin, and then tested for a lower magnetic state in r²SCAN, but in the hybrids only at saddles with a narrow gap. \"HSE06, relaxed\" is no single point, but has each structure converged again in HSE06. At each charge DFT relaxed starting structures about the site, and for a full shell that stayed there a learned potential proposed more. The lowest form at the site was taken, which needn't be the lowest in the cell. Where hops were searched, it then settled, step by step, into any lower minimum that it reaches with its electrons kept, either over less than 0.2 eV or, if that minimum is no hop away, by a way no higher than its lowest hop. Values are for the settled form unless they say otherwise. A vacancy lies at that O site of the perfect film which is left over when all O are matched to those by the least movement, so it can move while trapped electrons stay on some of the same metals. An ionised one often settles at another site, and its main level then includes that move. Annealing, which wasn't done, would let an ionised one find lower sites and the glass close up further about it, and so raise its levels. A formation energy has the Fermi level at the conduction edge, counts O from ½O₂ and H from ½H₂ at rest, and has Kumagai and Oba's correction for a charge's images. A level (q/q′) is the Fermi level at which those charges tie. Levels are counted from the same method's conduction edge in the perfect cell, with its atoms at rest, so a negative one is in the gap and a positive one in the band. A hop moves an O or H by over 1.5 Å to another site, or changes what an H is bonded to. It keeps any trapped electrons at every minimum and saddle on its way, and in r²SCAN has a barrier back of at least 0.15 eV. Its barrier is r²SCAN's highest saddle over the start, with no zero-point energy or correction for images. Where it has several, those within 0.1 eV of that one were tested too, and some lower ones, as where its prefactor is large. Its rate adds the waiting time over any of them that lengthens the wait by a quarter or more in some method. An untested one may still be the slowest. A rate is along that one way, and counts no time in any minimum but the start. A hop's end may fall further. A single hop may be undone, so these aren't the activation energies of diffusion. Rates are from harmonic transition-state theory with quantum modes and no thermal expansion, times Skodje and Truhlar's tunnelling factor for a parabolic barrier. A prefactor is one saddle's rate divided by exp(−barrier/kT), so it includes the zero-point energy, which the barrier leaves out. Every method's rate has r²SCAN's prefactor, in which any other mode within 15 cm⁻¹ of zero counts as 15. A site that has no such form, as one that traps nothing, has no value. A hop is a site's lowest of its sort in r²SCAN, even where the defect would sooner ionise. A site has no value where none of that sort was converged, and may have none where its search suggests a lower one, so those that have one needn't be typical. Nor has it one in a method in which the hop is shallow, with a filled level at its start or a counted saddle over the conduction edge or within 0.3 eV of it. Two sites of a cell that give the same values, as where they lead to one form, count once. Each quantity is over the sites that have it in all the methods shown, and a method that lacks over a fifth of its sites isn't shown. Sites are grouped by the metals about the vacant site, the hydroxyl's O or the hydride, and for a level about the O that was taken out.", "film's_making": "The film is modelled by 8 cubic, periodic and stoichiometric cells of 174 atoms, with no surface and no hydrogen of their own. A learned potential cooled each from a melt, at 10 K/ps from 1,900 to 700 K, at no pressure. r²SCAN relaxed the cells to zero pressure, though a cube keeps a shear stress of about 1 GPa, and aged them: it put a vacancy (neutral, and +2) or a proton at each O, or a hydride beside each metal atom, relaxed, undid that and relaxed again, and kept any form that was over 0.04 eV lower with no O–O or metal–metal bond. A wider search can still find lower ones. A sputtered or ALD film isn't made so, and its structure may differ.", "known_errors": {"levels": "At 34 sites r²SCAN's search was repeated with twice the effort and another seed. Of their 60 forms, 49 kept their energy within 0.05 eV. Seven came out lower, by up to 0.4 eV (about 30% of r²SCAN's gap), and four higher, by up to 0.75. Forms in five compositions were relaxed again in cells eight times as large, in r²SCAN at the lower cutoff and with no new search. Some bare vacancies then gave their electrons to the band, and fell by 0.4 to 1.5 eV (30% of r²SCAN's gap or more), so the small cell can hold forms that a film wouldn't. They were all three neutral ones whose filled level lay within 0.3 eV of the conduction edge, three of 13 from there to 0.7, and seven of nine at +1 within 0.6, but none of 13 deeper forms. With electrons kept at the defect, 39 levels moved by 0.05 eV (root mean square; 4% of that gap), and 81 formation energies by 0.06, but 20 others, in which more than five atoms move over 0.5 Å, by 0.18 (15%). At the same structures, 16 r²SCAN levels differed in VASP by 0.04 eV, and 40 formation energies by 0.07 (root mean squares; 3 and 5% of the gap). From each method's conduction edge, 29 levels lay on average 0.57 eV higher in r²SCAN than in the RPA with G₀W₀'s edge, and 0.40 higher in HSE06 (19 and 14% of G₀W₀'s gap). DD-PBE0's and HISS's differed from the RPA's by 2 and 5% of it (root mean squares), though their gaps are 17% wider. Where the ionised vacancy barely stays at its site, how far it settles depends on the search. ", "hops": "At 34 sites r²SCAN's search was repeated with twice the effort and another seed. Of their 50 lowest barriers, 37 stayed within 0.05 eV. The rest moved by a median of 24%, and three several-fold, mostly as the defect began in another form. At the full cutoff and with opposite finite differences, 12 hops' r²SCAN prefactors moved by 0.08 of a decade (root mean square; 20%), but the harmonic approximation itself wasn't tested. Converged again in cells eight times as large, in r²SCAN at the lower cutoff, 61 barriers moved by 0.10 eV (root mean square; 12% of their mean), and most where the defect rearranges the film widely. Nine more had saddles whose filled level lay over r²SCAN's conduction edge or within 0.3 eV of it, and at least four of those ionised. Even with their electrons kept at the defect, the nine fell by 25% on average (17% in HSE06 at those structures), and two by over 75%. At the same structures, 31 r²SCAN barriers differed in VASP by 0.05 eV (root mean square; 6%). Against the RPA at the same structures, 36 barriers of defects with H were on average 12% lower in r²SCAN, and 7 to 8% in HSE06 and DD-PBE0, while HISS's scattered by 12%. For 24 of bare vacancies, the root mean square difference was 5% in HSE06 and DD-PBE0, 10% in r²SCAN and 14% in HISS. "}, "lab_check": {"levels": "We found no measured thermodynamic level or formation energy of this defect in an amorphous film, so those and their trends with composition are unchecked. In crystalline ZnO, each method makes the vacancy deep, with no stable +1 charge, as is observed. Its filled level's depth there was 32% (1.0 eV) less than its absorption peak's energy in HSE06, which misses our bar of 0.8 eV, and 9 to 11% less in DD-PBE0 and HISS. With no bar set, 53 neutral vacancies' filled levels in amorphous InGaZnO₄ were compared with the mean optical depths of states in two sorts of transistor, which were put down to vacancies only by comparison with DFT. On average HSE06's were 17 and 31% too shallow, DD-PBE0's 36 and 13% too deep, and HISS's within 15%. HSE06's gap of amorphous InGaZnO₄ is 21% under measured ones, and DD-PBE0's and HISS's are 8 to 9% over.", "hops": "We found no measured barrier or rate that is known to be this defect's, so these values are unchecked. Models of films' anneals and transistors' drift that were built on like calculations have missed their tests against measurements."}, "density_g/cm³": 5.81, "sites": "32 in 8 cells, each chosen at random, apart from its cell's others", "of_which_are_in_a_lower_form_of_their_cell,_to_which_the_defect_led,_and_needn't_be_typical": 5, "mean_gap_eV": {"r²SCAN": 1.57, "HSE06": 2.68, "DD-PBE0": 3.7, "HISS": 3.64, "HSE06, relaxed": 2.75}, "sites_that_trap_no_further_electrons_in_r²SCAN,_which_alone_searched_them": 0, "other_sites_by_their_stable_charge_at_the_conduction_edge,_before_any_hop": {"r²SCAN": {"+2": 26, "0": 6}, "HSE06": {"+2": 20, "0": 12}, "DD-PBE0": {"0": 26, "+2": 6}, "HISS": {"0": 20, "+2": 12}, "HSE06, relaxed": {"+2": 19, "0": 13}}, "sites_whose_lowest_way_out_found_in_r²SCAN_is_to_ionise,_by_charge": {"0": 29}, "the level (+2/0) from the conduction edge, in eV": {"sites": 32, "mean": {"r²SCAN": 0.3, "HSE06": 0.09, "DD-PBE0": -0.32, "HISS": -0.22, "HSE06, relaxed": 0.05}, "standard_deviation": {"r²SCAN": 0.42, "HSE06": 0.42, "DD-PBE0": 0.43, "HISS": 0.45, "HSE06, relaxed": 0.42}, "least": {"r²SCAN": -0.73, "HSE06": -0.95, "DD-PBE0": -1.37, "HISS": -1.26, "HSE06, relaxed": -0.97}, "most": {"r²SCAN": 1.25, "HSE06": 0.97, "DD-PBE0": 0.56, "HISS": 0.71, "HSE06, relaxed": 0.93}, "HSE06's_mean_by_the_metals": {"Ga2Zn": "0.11 at 3 sites", "In2Ga": "-0.15 at 3 sites", "In2Ga2": "0.41 at 4 sites", "In2GaZn": "0.19 at 4 sites", "InGa2": "-0.04 at 10 sites"}, "note": "At 1 of those 32 sites it rests on a form that is shallow in r²SCAN, with a filled level over the conduction edge or within 0.3 eV of it, and half or more of such forms ionised in a larger cell."}, "the level (+2/0) from the conduction edge once each charge has made the most downhill of its lowest few hops, if any, in eV": {"sites": 32, "mean": {"r²SCAN": 0.41, "HSE06": 0.21, "DD-PBE0": -0.21, "HISS": -0.09, "HSE06, relaxed": 0.17}, "standard_deviation": {"r²SCAN": 0.33, "HSE06": 0.33, "DD-PBE0": 0.33, "HISS": 0.35, "HSE06, relaxed": 0.33}, "least": {"r²SCAN": -0.53, "HSE06": -0.74, "DD-PBE0": -1.14, "HISS": -0.96, "HSE06, relaxed": -0.78}, "most": {"r²SCAN": 1.17, "HSE06": 0.97, "DD-PBE0": 0.56, "HISS": 0.71, "HSE06, relaxed": 0.9}, "HSE06's_mean_by_the_metals": {"Ga2Zn": "0.39 at 3 sites", "In2Ga": "-0.17 at 3 sites", "In2Ga2": "0.37 at 4 sites", "In2GaZn": "0.30 at 4 sites", "InGa2": "0.08 at 10 sites"}, "note": "At 1 of those 32 sites it rests on a form that is shallow in r²SCAN, with a filled level over the conduction edge or within 0.3 eV of it, and half or more of such forms ionised in a larger cell."}, "the level (+2/0) from the conduction edge with both charges at the chosen site, before any settling elsewhere, in eV": {"sites": 32, "mean": {"r²SCAN": 0.13, "HSE06": -0.08, "DD-PBE0": -0.49, "HISS": -0.39, "HSE06, relaxed": -0.12}, "standard_deviation": {"r²SCAN": 0.35, "HSE06": 0.37, "DD-PBE0": 0.38, "HISS": 0.43, "HSE06, relaxed": 0.37}, "least": {"r²SCAN": -0.73, "HSE06": -0.95, "DD-PBE0": -1.37, "HISS": -1.26, "HSE06, relaxed": -0.97}, "most": {"r²SCAN": 0.73, "HSE06": 0.56, "DD-PBE0": 0.16, "HISS": 0.33, "HSE06, relaxed": 0.52}, "HSE06's_mean_by_the_metals": {"Ga2Zn": "0.11 at 3 sites", "In2Ga": "-0.32 at 3 sites", "In2Ga2": "-0.17 at 4 sites", "In2GaZn": "0.19 at 4 sites", "InGa2": "-0.11 at 10 sites"}, "note": "At 1 of those 32 sites it rests on a form that is shallow in r²SCAN, with a filled level over the conduction edge or within 0.3 eV of it, and half or more of such forms ionised in a larger cell."}, "the formation energy at charge +2, in eV": {"sites": 32, "mean": {"r²SCAN": 3.06, "HSE06": 3.27, "DD-PBE0": 4.17, "HISS": 4.31, "HSE06, relaxed": 3.35}, "standard_deviation": {"r²SCAN": 0.79, "HSE06": 0.8, "DD-PBE0": 0.8, "HISS": 0.84, "HSE06, relaxed": 0.79}, "least": {"r²SCAN": 1.83, "HSE06": 2.17, "DD-PBE0": 3.04, "HISS": 3.06, "HSE06, relaxed": 2.29}, "most": {"r²SCAN": 4.73, "HSE06": 4.98, "DD-PBE0": 5.9, "HISS": 6.17, "HSE06, relaxed": 5.05}, "HSE06's_mean_by_the_metals": {"Ga2Zn": "3.40 at 4 sites", "In2Ga2": "3.32 at 4 sites", "In2GaZn": "2.89 at 5 sites", "InGa2": "3.38 at 11 sites"}}, "the formation energy at charge 0, in eV": {"sites": 32, "mean": {"r²SCAN": 3.66, "HSE06": 3.46, "DD-PBE0": 3.53, "HISS": 3.88, "HSE06, relaxed": 3.46}, "standard_deviation": {"r²SCAN": 0.45, "HSE06": 0.46, "DD-PBE0": 0.47, "HISS": 0.51, "HSE06, relaxed": 0.47}, "least": {"r²SCAN": 2.84, "HSE06": 2.55, "DD-PBE0": 2.59, "HISS": 2.82, "HSE06, relaxed": 2.51}, "most": {"r²SCAN": 4.56, "HSE06": 4.34, "DD-PBE0": 4.41, "HISS": 4.79, "HSE06, relaxed": 4.34}, "HSE06's_mean_by_the_metals": {"Ga2Zn": "3.73 at 3 sites", "In2Ga": "2.98 at 3 sites", "In2Ga2": "4.08 at 4 sites", "In2GaZn": "3.26 at 4 sites", "InGa2": "3.55 at 10 sites"}, "note": "At 1 of those 32 sites it rests on a form that is shallow in r²SCAN, with a filled level over the conduction edge or within 0.3 eV of it, and half or more of such forms ionised in a larger cell."}, "the trapped electrons' Kohn–Sham level, where it's the highest filled one, at charge 0, from the conduction edge, in eV": {"sites": 30, "mean": {"r²SCAN": -0.91, "HSE06": -1.53, "DD-PBE0": -2.43, "HISS": -2.08, "HSE06, relaxed": -1.62}, "standard_deviation": {"r²SCAN": 0.4, "HSE06": 0.5, "DD-PBE0": 0.54, "HISS": 0.62, "HSE06, relaxed": 0.44}, "least": {"r²SCAN": -1.54, "HSE06": -2.25, "DD-PBE0": -3.18, "HISS": -2.91, "HSE06, relaxed": -2.24}, "most": {"r²SCAN": 0.07, "HSE06": -0.18, "DD-PBE0": -0.91, "HISS": -0.32, "HSE06, relaxed": -0.41}, "HSE06's_mean_by_the_metals": {"In2Ga": "-1.12 at 3 sites", "In2Ga2": "-1.51 at 4 sites", "In2GaZn": "-1.27 at 4 sites", "InGa2": "-1.76 at 10 sites"}, "note": "It leaves out any site whose level is buried in the valence band in one of these methods, and so may be too shallow. At 1 of those 30 sites it rests on a form that is shallow in r²SCAN, with a filled level over the conduction edge or within 0.3 eV of it, and half or more of such forms ionised in a larger cell."}, "the barrier of the lowest hop found at charge +2 (the vacancy moves), in eV": {"sites": 31, "mean": {"r²SCAN": 0.63, "HSE06": 0.63, "DD-PBE0": 0.64, "HISS": 0.66, "HSE06, relaxed": 0.64}, "standard_deviation": {"r²SCAN": 0.42, "HSE06": 0.45, "DD-PBE0": 0.46, "HISS": 0.5, "HSE06, relaxed": 0.45}, "least": {"r²SCAN": 0.2, "HSE06": 0.14, "DD-PBE0": 0.13, "HISS": 0.1, "HSE06, relaxed": 0.19}, "most": {"r²SCAN": 2.29, "HSE06": 2.37, "DD-PBE0": 2.39, "HISS": 2.46, "HSE06, relaxed": 2.37}, "HSE06's_mean_by_the_metals": {"Ga2Zn": "0.68 at 3 sites", "In2GaZn": "0.71 at 5 sites", "InGa2": "0.71 at 11 sites"}}, "log10 of the rate per second of the lowest hop found at charge +2 (the vacancy moves), at 100 °C": {"sites": 31, "mean": {"r²SCAN": 4.3, "HSE06": 4.2, "DD-PBE0": 4.1, "HISS": 3.7, "HSE06, relaxed": 4.2}, "standard_deviation": {"r²SCAN": 5.5, "HSE06": 5.8, "DD-PBE0": 5.9, "HISS": 6.3, "HSE06, relaxed": 5.8}}, "log10 of the rate per second of the lowest hop found at charge +2 (the vacancy moves), at 250 °C": {"sites": 31, "mean": {"r²SCAN": 6.7, "HSE06": 6.7, "DD-PBE0": 6.6, "HISS": 6.3, "HSE06, relaxed": 6.6}, "standard_deviation": {"r²SCAN": 3.9, "HSE06": 4.1, "DD-PBE0": 4.1, "HISS": 4.4, "HSE06, relaxed": 4.1}}, "log10 of the rate per second of the lowest hop found at charge +2 (the vacancy moves), at 400 °C": {"sites": 31, "mean": {"r²SCAN": 8.1, "HSE06": 8.0, "DD-PBE0": 8.0, "HISS": 7.7, "HSE06, relaxed": 8.0}, "standard_deviation": {"r²SCAN": 3.0, "HSE06": 3.1, "DD-PBE0": 3.2, "HISS": 3.4, "HSE06, relaxed": 3.1}, "note": "At 1 of the 32 sites the hop is too fast for the theory in some method, and the mean takes its formula's rate all the same, up to kT/h."}, "the barrier of the lowest hop found at charge 0 (the vacancy moves), in eV": {"sites": 17, "mean": {"DD-PBE0": 1.94, "HISS": 2.2}, "standard_deviation": {"DD-PBE0": 0.48, "HISS": 0.55}, "least": {"DD-PBE0": 1.24, "HISS": 1.27}, "most": {"DD-PBE0": 2.85, "HISS": 3.09}, "note": "In r²SCAN the defect would probably ionise first at 16 of them, and the hop is shallow at 13 of them, where a larger cell would probably lower its barrier."}, "log10 of the rate per second of the lowest hop found at charge 0 (the vacancy moves), at 100 °C": {"sites": 17, "mean": {"DD-PBE0": -11.9, "HISS": -15.5}, "standard_deviation": {"DD-PBE0": 6.6, "HISS": 7.3}}, "log10 of the rate per second of the lowest hop found at charge 0 (the vacancy moves), at 250 °C": {"sites": 17, "mean": {"DD-PBE0": -4.5, "HISS": -7.0}, "standard_deviation": {"DD-PBE0": 4.8, "HISS": 5.2}}, "log10 of the rate per second of the lowest hop found at charge 0 (the vacancy moves), at 400 °C": {"sites": 17, "mean": {"DD-PBE0": -0.4, "HISS": -2.3}, "standard_deviation": {"DD-PBE0": 3.8, "HISS": 4.1}}}